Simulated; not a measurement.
{"formula": "Co5Ge3", "space_group": "C2/c", "property": "magnetic ground state among collinear orders", "method": {"name": "r²SCAN", "program": "dft", "known_error": "On metals of V to Ni other than oxides and halides in our tests, it told rightly whether a magnet has a net moment or is an antiferromagnet in 82 of 96, made strong magnets' net moments 14% too large on average, and gave moments to 13 of 22 that have no magnetic order. Its competing phases and elements may have used one too. Put on one zero, their energies agreed within 0.13 meV per atom in nine of ten, but about one magnetic run in fifty ended in another state."}, "notes": ["The moments are spins alone, and a site's is that within a sphere whose radius is about 0.4 of its atom's shortest bond.", "A label such as Co1 counts that element's sites, in the structure's order.", "r²SCAN puts the magnetic metals Cr, Fe and Co too low in energy beside many of their compounds, so one that has been made can seem unstable, most of all where that element is among its competing phases.", "r²SCAN can give a metal moments that are too large, or that the real one lacks, and can choose the wrong order."], "caution": "Some of these results are doubtful; see the notes after them.", "values": {"magnetic_order": "antiferromagnetic", "kind_of_order_is_decided_in_this_method": true, "net_moment_μB_per_formula_unit": 0.0, "site_moments_μB": {"Co1": [1.48, -1.48], "Co2": [1.36, -1.36], "Co3": [0.9, -0.9]}, "list_of_orders": [{"order": "the ground state's order (spins opposed in none of the Co2–Co2 pairs at 2.41 Å, none of the Co1–Co3 pairs at 2.52 Å and all at 2.57 Å)", "energy_meV_per_magnetic_atom": -36}, {"order": "parallel spins", "energy_meV_per_magnetic_atom": 0}, {"order": "spins opposed in all of the Co2–Co2 pairs at 2.41 Å, none of the Co1–Co3 pairs at 2.52 Å and all at 2.57 Å", "energy_meV_per_magnetic_atom": 7.8}]}, "structure": {"cell": {"a": 10.612, "b": 6.71, "c": 6.217, "beta": 118.66}, "sites": [["Co", "4c", 0.25, 0.25, 0], ["Co", "8f", 0.0759, 0.2453, 0.1553], ["Co", "8f", 0.1731, 0.4169, 0.5841], ["Ge", "4e", 0, 0.605, 0.25], ["Ge", "8f", 0.1506, 0.0684, 0.5568]], "relaxed_in": "r²SCAN", "starting_structure": "a calculated one from the Open Quantum Materials Database"}, "ground_state": {"method": "r²SCAN", "program": "dft", "energy_above_hull_meV_per_atom": 77}, "notes_on_the_results": {"notes": ["By their coarse meshes of k-points, the list's energies can be several meV off.", "Spins are parallel out to 2.52 Å, and opposed in all of the Co1–Co3 pairs at 2.57 Å and in 3/4 of the Co2–Co3 pairs at 2.61 Å. The spins form alternating (101) layers, 2.0 Å apart.", "This is the lowest state found from 29 collinear starts. The list's distances and energies, per Co, are from rougher runs with fewer k-points, on one structure close to the final one. With the two compared states relaxed and with the full k-points, this state lies 21 meV per Co below parallel spins. The list leaves out further states, from +19.0 up."]}}